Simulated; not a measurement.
{"formula": "WNi3Pt4", "space_group": "I4/mmm", "property": "a calculation that gave no result", "of": {"calculation": "magnetocrystalline anisotropy", "settings": {"functional": "r2SCAN", "self-consistent": false}}, "method": {"name": "magnetocrystalline anisotropy, for the crystal as relaxed in r²SCAN", "program": "dft"}, "notes": ["The remaining notes are on the crystal's structure and ground state.", "r²SCAN can give a metal moments that are too large, or that the real one lacks, and can choose the wrong order."], "caution": "The crystal's structure or ground state is in some doubt; see the notes after the results.", "structure": {"cell": {"a": 3.842, "c": 14.803}, "sites": [["W", "2a", 0, 0, 0], ["Ni", "2b", 0, 0, 0.5], ["Ni", "4e", 0, 0, 0.2536], ["Pt", "8g", 0, 0.5, 0.1249]], "relaxed_in": "r²SCAN", "starting_structure": "a calculated one from the Alexandria database"}, "ground_state": {"method": "r²SCAN", "program": "dft", "energy_above_hull_meV_per_atom": 42, "magnetic_order": "antiferromagnetic", "kind_of_order_is_decided_in_this_method": false}, "notes_on_the_results": {"notes": ["The anisotropy is not settled, since the finest k-mesh gives K = −0.56 MJ/m³, but only to within about 0.50. Spin–orbit coupling is added to the collinear state by second variation. In r²SCAN the spin moments within atomic spheres are Ni2 ±0.83, Pt ±0.12 μB. The finest k-mesh has 5,400 points, with 125 empty bands and a smearing of 0.1 eV.", "The remaining notes are on the crystal's structure and ground state.", "The magnetic order is undecided, since the lowest states are too close to rank with confidence."]}, "run_times": {"this_calculation": ["r²SCAN single point with force-theorem magnetic anisotropy, 3 runs (16 atoms, 200 k-points, spin-polarised): from 57 s to 7.3 min (5,400-point k-mesh for the non-self-consistent bands) on 16 vCPUs (AMD EPYC), summing to 11 min.", "pymatgen, Ewald sums of magnetic dipoles: 2 s on 4 vCPUs (AMD EPYC).", "Together these used 3.0 vCPU-hours."]}}